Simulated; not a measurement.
{"material": "amorphous SiO₂/largely crystalline HfO₂ with an oxide layer of 50% La and 50% Li", "family": "dipole layers between amorphous silica and largely crystalline hafnia", "design": {"dopant": "La", "codopant": "Li", "share": 50}, "added_cations_1e14_per_cm2": {"La": 3.63, "Li": 3.63}, "method": "Learned potentials made this structure. NEP89 quenched the two films, and PET-MAD relaxed them, and then, with every mass set to 25 u, melted the middle of the stack at 5000 K, held it at 3200 K for 4.5 ps, cooled it to 1400 K in 9 ps and then to 100 K, and relaxed it. r²SCAN at 500 eV (PAW, Γ point, dipole correction) then relaxed it for up to 12 steps, towards 0.12 eV/Å. Atoms tagged 0 stayed where the potentials put them, and those tagged 2 moved as one body. The undoped stacks' and crystalline oxides' values were calculated beforehand in the DFT code, with the same PAW files. A threshold shift is the vacuum step of a blank, which is the same stack with a layer of HfO₂, less this stack's.", "check_against_measurements": "This method missed its check: for six elements, differences between mean shifts were 0.32 V off, where 0.25 was allowed and predicting no change gives 0.44. That supports a large change's direction, and not its size. The other quantities are unchecked. No measured shift was compared for Li.", "limits": "There is no silicon channel, gate metal or fixed charge, and the layer was put at the interface by hand. The potentials have no explicit long-range electrostatics. PET-MAD's energies favour large dipoles more than r²SCAN's do, so it probably exaggerates differences between layers. The slab's free faces can set its gap. The melt's height is fixed by an assumed volume for each oxide, which the added thickness mostly repeats.", "note": "This is one small glass. Its step scatters from glass to glass by 0.6 to 1.2 V, depending on the layer, so only the mean of many is a prediction. A state's shares are as the DFT code divides it among the atoms, and another division would give other shares.", "zero_of_the_shifts": "The blank only adds HfO₂ to HfO₂, which should shift nothing, yet its vacuum step lies 0.26 ± 0.05 V from that of the stack with no layer, for an unknown cause. So the zero of these shifts is unsure by about that much, and those from the blank were mostly more negative than the measured ones.", "threshold_shift_of_all_cells_V": {"mean": -0.989, "standard_error": 0.079, "cells": 128, "mean_from_the_stack_with_no_layer": -0.724}, "r2SCAN": {"vacuum_step_hafnia_less_silica_eV": 0.071, "slab_gap_eV": 4.017, "highest_filled_state_shares": {"Si": 0.0, "O": 0.95, "Hf": 0.05, "Li": 0.0, "La": 0.0}, "lowest_empty_state_shares": {"Si": 0.03, "O": 0.44, "Hf": 0.49, "Li": 0.01, "La": 0.03}, "threshold_shift_V": -1.463, "largest_force_left_eV_per_angstrom": 0.097, "dopants": {"La": {"effective_coordination_number": 5.44, "oxygen_bond_angstrom": 2.428, "share_of_its_oxygens_on_Si": 0.71, "share_of_its_oxygens_on_Hf": 0.62}, "Li": {"effective_coordination_number": 3.17, "oxygen_bond_angstrom": 1.93, "share_of_its_oxygens_on_Si": 0.57, "share_of_its_oxygens_on_Hf": 0.57}}, "Si_O_Si_bridges": 41, "oxygens_on_one_Si": 15, "O_O_bonds": 0}, "structure_from_the_learned_potentials": {"cell_angstrom": [10.5, 10.5, 28.0], "elements": "Si O O O O O O O O O Si Si O Si O O O O O Si O O Si Si Si O O Si O O O O O Si Si Si Si O O O Si O Si O O Si O Si O O O O O O O Si Si O O Si O Si Si O O Si O O O O O Si Hf Hf O Hf Hf O O O Hf O Hf O O O O O O O O O O O Hf Hf O O O O O O O O O O O Hf O O O Hf O Hf Hf O Hf O O Hf O Hf Hf O O Hf O O Hf O O Hf Hf O Hf O O O Hf O Hf O O Hf O Li La Li O La O O La O O O La Li Li O", "tags": "0100100000001111101000011001101000111101010101101010101100100110000111101112121222122222222111221122211212211212121112121222111221112121111212211111111111111111", "positions_angstrom": [[1.001, 0.464, 6.035], [0.908, 9.497, 9.799], [0.733, 9.462, 5.409], [10.414, 1.648, 5.694], [2.667, 7.646, 10.474], [9.079, 9.995, 8.373], [3.467, 5.588, 7.248], [7.79, 6.24, 5.047], [2.524, 7.428, 5.422], [0.857, 7.606, 7.36], [3.625, 1.691, 6.499], [9.263, 5.832, 5.63], [6.964, 0.807, 15.233], [2.394, 0.872, 12.608], [5.854, 10.0, 12.074], [7.319, 4.416, 12.208], [5.033, 7.846, 11.939], [1.061, 4.887, 7.597], [2.376, 9.794, 12.028], [0.24, 6.236, 7.99], [2.949, 3.075, 6.986], [9.174, 3.035, 7.727], [0.988, 7.881, 5.758], [8.546, 4.666, 11.197], [3.463, 2.835, 10.544], [4.939, 6.402, 5.099], [7.831, 2.153, 5.669], [6.526, 9.902, 15.996], [9.305, 5.971, 11.695], [4.55, 7.909, 7.18], [4.635, 1.791, 9.938], [6.599, 3.22, 7.727], [0.977, 0.293, 7.641], [2.572, 4.368, 7.86], [9.13, 1.905, 10.871], [0.035, 0.005, 8.927], [0.291, 6.415, 11.174], [7.295, 9.08, 10.226], [10.41, 6.859, 5.038], [5.884, 8.863, 14.868], [3.802, 6.824, 6.214], [7.82, 2.245, 9.904], [9.294, 2.764, 6.103], [8.05, 4.719, 9.627], [5.089, 1.95, 5.831], [5.744, 8.808, 10.808], [2.88, 3.874, 9.395], [7.906, 3.385, 8.704], [2.284, 1.978, 11.336], [3.947, 0.714, 7.733], [5.444, 10.029, 17.205], [9.305, 6.053, 7.254], [10.257, 1.261, 9.92], [6.349, 5.993, 7.209], [0.109, 6.431, 9.553], [6.735, 4.631, 13.75], [7.565, 9.588, 8.703], [6.233, 4.165, 5.272], [0.463, 7.916, 11.785], [6.339, 5.727, 5.603], [6.504, 0.295, 8.477], [4.956, 0.503, 8.962], [1.645, 8.734, 11.011], [2.498, 0.951, 5.588], [7.126, 8.416, 7.684], [6.422, 2.822, 6.14], [9.533, 4.225, 5.378], [1.42, 5.393, 11.625], [5.525, 7.358, 9.496], [4.333, 3.646, 11.603], [4.627, 9.671, 9.82], [5.906, 7.376, 7.914], [8.921, 3.153, 18.857], [1.714, 2.02, 18.76], [1.006, 4.9, 14.318], [8.888, 7.026, 22.534], [5.627, 8.738, 18.799], [1.884, 8.28, 20.949], [3.706, 9.344, 19.278], [1.887, 0.305, 21.144], [3.636, 9.692, 21.433], [5.386, 8.28, 20.951], [7.418, 2.829, 15.96], [0.14, 5.876, 22.957], [3.636, 3.069, 22.904], [8.887, 5.553, 21.148], [0.137, 8.316, 22.906], [5.385, 3.03, 20.948], [7.132, 3.068, 22.903], [7.136, 8.318, 22.909], [3.638, 0.629, 22.958], [1.985, 0.272, 17.754], [1.204, 0.983, 13.707], [9.273, 2.543, 14.904], [3.637, 4.441, 21.433], [0.137, 9.691, 21.436], [1.303, 6.871, 18.908], [2.905, 5.77, 16.506], [0.137, 3.068, 22.902], [7.136, 0.629, 22.962], [1.887, 3.031, 20.948], [5.795, 7.106, 17.835], [5.422, 5.529, 13.667], [3.637, 5.878, 22.96], [1.474, 3.168, 17.108], [8.886, 8.28, 20.951], [5.388, 0.305, 21.144], [8.995, 10.426, 18.088], [7.322, 9.671, 19.281], [5.386, 5.555, 21.144], [3.297, 7.315, 14.103], [7.136, 9.691, 21.438], [3.792, 1.948, 18.746], [1.888, 7.025, 22.531], [1.57, 6.793, 15.221], [8.564, 1.11, 12.123], [4.41, 9.237, 13.529], [8.886, 0.304, 21.148], [7.933, 9.353, 16.6], [5.387, 1.776, 22.531], [7.892, 1.692, 17.742], [8.886, 1.776, 22.533], [5.386, 7.026, 22.534], [7.135, 5.879, 22.958], [5.767, 3.646, 16.896], [1.572, 9.958, 15.806], [3.34, 9.98, 15.017], [0.137, 0.628, 22.958], [1.888, 1.778, 22.531], [1.992, 8.274, 16.82], [0.261, 4.155, 19.242], [0.122, 3.832, 15.751], [7.135, 4.442, 21.433], [10.486, 9.491, 19.218], [0.138, 4.442, 21.432], [7.098, 4.006, 19.332], [3.566, 4.594, 19.16], [3.954, 0.916, 13.048], [1.782, 8.74, 18.792], [1.889, 5.556, 21.141], [5.14, 3.413, 18.768], [3.633, 8.319, 22.903], [8.886, 3.03, 20.949], [1.773, 5.231, 18.149], [6.39, 3.078, 14.137], [3.905, 0.349, 17.825], [5.035, 6.319, 15.875], [0.766, 3.999, 12.609], [7.631, 5.066, 15.025], [9.297, 0.225, 14.265], [9.631, 3.416, 11.335], [0.596, 8.522, 14.724], [6.022, 1.773, 12.239], [0.278, 5.729, 16.603], [10.212, 1.545, 18.885], [8.908, 3.989, 17.007], [3.706, 5.967, 11.977], [3.707, 8.121, 9.074], [8.741, 5.836, 16.534], [10.181, 0.19, 16.378]]}, "structure_after_r2SCAN": {"cell_angstrom": [10.5, 10.5, 28.0], "elements": "Si O O O O O O O O O Si Si O Si O O O O O Si O O Si Si Si O O Si O O O O O Si Si Si Si O O O Si O Si O O Si O Si O O O O O O O Si Si O O Si O Si Si O O Si O O O O O Si Hf Hf O Hf Hf O O O Hf O Hf O O O O O O O O O O O Hf Hf O O O O O O O O O O O Hf O O O Hf O Hf Hf O Hf O O Hf O Hf Hf O O Hf O O Hf O O Hf Hf O Hf O O O Hf O Hf O O Hf O Li La Li O La O O La O O O La Li Li O", "tags": "0100100000001111101000011001101000111101010101101010101100100110000111101112121222122222222111221122211212211212121112121222111221112121111212211111111111111111", "positions_angstrom": [[1.001, 0.464, 6.035], [0.857, 9.499, 9.816], [0.733, 9.462, 5.409], [10.414, 1.648, 5.694], [2.704, 7.696, 10.421], [9.079, 9.995, 8.373], [3.467, 5.588, 7.248], [7.79, 6.24, 5.047], [2.524, 7.428, 5.422], [0.857, 7.606, 7.36], [3.625, 1.691, 6.499], [9.263, 5.832, 5.63], [7.091, 0.914, 14.988], [2.486, 0.923, 12.535], [5.91, 10.04, 11.993], [7.298, 4.506, 12.068], [5.14, 7.848, 11.919], [1.061, 4.887, 7.597], [2.398, 9.859, 11.959], [0.24, 6.236, 7.99], [2.949, 3.075, 6.986], [9.174, 3.035, 7.727], [0.988, 7.881, 5.758], [8.583, 4.714, 11.133], [3.511, 2.868, 10.526], [4.939, 6.402, 5.099], [7.831, 2.153, 5.669], [6.718, 10.02, 15.799], [9.358, 5.99, 11.681], [4.55, 7.909, 7.18], [4.657, 1.804, 9.919], [6.599, 3.22, 7.727], [0.977, 0.293, 7.641], [2.572, 4.368, 7.86], [9.17, 1.932, 10.837], [0.029, 0.014, 8.922], [0.341, 6.421, 11.14], [7.341, 9.046, 10.209], [10.41, 6.859, 5.038], [6.068, 8.917, 14.744], [3.802, 6.824, 6.214], [7.827, 2.256, 9.905], [9.294, 2.764, 6.103], [8.092, 4.747, 9.565], [5.089, 1.95, 5.831], [5.791, 8.816, 10.788], [2.914, 3.893, 9.379], [7.906, 3.385, 8.704], [2.305, 2.033, 11.293], [3.947, 0.714, 7.733], [5.692, 10.19, 17.036], [9.305, 6.053, 7.254], [10.287, 1.317, 9.858], [6.349, 5.993, 7.209], [0.087, 6.494, 9.535], [6.785, 4.741, 13.625], [7.565, 9.588, 8.703], [6.233, 4.165, 5.272], [0.555, 7.894, 11.801], [6.339, 5.727, 5.603], [6.504, 0.295, 8.477], [4.959, 0.507, 8.963], [1.677, 8.759, 10.99], [2.498, 0.951, 5.588], [7.126, 8.416, 7.684], [6.422, 2.822, 6.14], [9.533, 4.225, 5.378], [1.473, 5.366, 11.472], [5.528, 7.341, 9.482], [4.386, 3.688, 11.566], [4.652, 9.663, 9.798], [5.906, 7.376, 7.914], [9.132, 3.336, 18.651], [1.926, 2.197, 18.561], [1.143, 5.076, 14.157], [9.126, 7.202, 22.317], [5.859, 8.902, 18.616], [2.122, 8.456, 20.732], [3.936, 9.513, 19.057], [2.126, 0.481, 20.927], [3.875, 9.868, 21.216], [5.625, 8.456, 20.734], [7.622, 2.962, 15.784], [0.378, 6.052, 22.74], [3.875, 3.245, 22.687], [9.125, 5.729, 20.931], [0.375, 8.492, 22.689], [5.624, 3.205, 20.731], [7.371, 3.244, 22.686], [7.375, 8.494, 22.692], [3.876, 0.805, 22.741], [2.199, 0.459, 17.563], [1.386, 1.037, 13.719], [9.437, 2.693, 14.74], [3.876, 4.617, 21.216], [0.375, 9.866, 21.219], [1.513, 7.053, 18.706], [3.037, 5.971, 16.328], [0.376, 3.243, 22.685], [7.374, 0.804, 22.745], [2.126, 3.206, 20.731], [6.073, 7.281, 17.654], [5.434, 5.58, 13.588], [3.876, 6.054, 22.743], [1.666, 3.345, 16.908], [9.124, 8.456, 20.734], [5.627, 0.48, 20.927], [9.227, 10.609, 17.922], [7.559, 9.838, 19.065], [5.624, 5.731, 20.928], [3.37, 7.498, 13.954], [7.375, 9.867, 21.221], [4.008, 2.125, 18.533], [2.127, 7.201, 22.314], [1.653, 7.006, 15.097], [8.652, 1.094, 12.073], [4.521, 9.286, 13.478], [9.124, 0.48, 20.932], [8.185, 9.543, 16.331], [5.626, 1.952, 22.314], [8.096, 1.857, 17.547], [9.125, 1.952, 22.316], [5.625, 7.202, 22.317], [7.374, 6.055, 22.741], [5.973, 3.848, 16.713], [1.768, 10.192, 15.63], [3.608, 10.134, 15.001], [0.376, 0.804, 22.741], [2.126, 1.953, 22.314], [2.126, 8.459, 16.618], [0.47, 4.326, 19.038], [0.281, 4.005, 15.582], [7.374, 4.617, 21.216], [10.723, 9.677, 19.015], [0.376, 4.617, 21.215], [7.325, 4.186, 19.122], [3.796, 4.781, 18.94], [4.044, 0.97, 12.928], [2.01, 8.92, 18.585], [2.128, 5.731, 20.924], [5.359, 3.577, 18.572], [3.871, 8.495, 22.686], [9.124, 3.206, 20.732], [1.969, 5.406, 17.975], [6.491, 3.191, 14.037], [4.121, 0.524, 17.582], [5.2, 6.403, 15.787], [0.802, 4.04, 12.52], [7.736, 5.235, 14.824], [9.423, 0.189, 14.206], [9.643, 3.449, 11.294], [0.69, 8.764, 14.584], [6.124, 1.821, 12.222], [0.41, 5.912, 16.441], [10.427, 1.726, 18.703], [9.067, 4.177, 16.812], [3.744, 6.008, 11.924], [3.748, 8.148, 9.049], [8.846, 6.017, 16.356], [10.393, 0.407, 16.248]]}, "run_times": ["melt and quench of 2 cells with the learned potential PET-MAD, 64 runs (160 atoms): 3,018 to 5,734 s each on 4 vCPUs (AMD EPYC, Intel Xeon).", "r²SCAN relaxation, 128 runs (160 atoms): 147 to 932 s each on 16 vCPUs (AMD EPYC, Intel Xeon).", "HSE06 single point, 4 runs (160 atoms): 391 to 880 s each on 16 vCPUs (AMD EPYC, Intel Xeon)."]}